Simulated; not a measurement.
{"title": "Sn (second layer) + Si (top layer) → Sn (top layer) + Si (second layer), on Cl-covered Si(001)-2×1, strained by −1.5% in its plane", "sort": "direct exchange between the top two layers", "process": "epitaxy on Si from the vapour, or its doping, pretreatment or contamination", "equation": "Sn (second layer) + Si (top layer) → Sn (top layer) + Si (second layer)", "surface": "Cl-covered Si(001)-2×1, strained by −1.5% in its plane: rows of dimers, eight to a cell. Each dangling bond bears Cl.", "series": [{"series": "direct exchange between the top two layers, as the cover changes (dopant: Sn; crystal: Si; face: (001)-2×1; strain: strained by −1.5% in its plane)", "what_changes": "the cover", "here": "Cl"}, {"series": "direct exchange between the top two layers, as the dopant changes (crystal: Si; face: (001)-2×1; cover: Cl; strain: strained by −1.5% in its plane)", "what_changes": "the dopant", "here": "Sn"}, {"series": "direct exchange between the top two layers, as the strain changes (dopant: Sn; crystal: Si; face: (001)-2×1; cover: Cl)", "what_changes": "the strain", "here": "strained by −1.5% in its plane"}], "method": {"slab": "The slab has 7 atomic layers, and was built, before its strain, at the bulk's r²SCAN+rVV10 lattice constants. Its lowest two layers are held, as is the underside's ending of H. The top's reconstruction and cover were chosen, and weren't tested against others. For this record DFT relaxed all but the 64 held atoms of the slab's 160 (SnSi₁₁₁H₃₂Cl₁₆), in a periodic cell of 15.14 by 15.14 Å at 90° (2.29 nm²) that is 25 Å high.", "dft": "Plane-wave PAW DFT in our DFT code, with a cutoff of 510 eV (around which the plane waves fade out), the single k-point (0.25, 0.25), Gaussian smearing of 0.02 eV and a dipole correction. Structures were converged on r²SCAN+rVV10's own forces, to 0.03 eV/Å unless a doubt says otherwise, by our optimiser, in which a learned potential only chooses the next point. Each energy is then a single point with a search for lower electronic states, magnetic ones included. The values in HSE06-D3(BJ), rev-vdW-DF2 and RPBE are such single points on r²SCAN+rVV10's structures, and not those methods' own minima or saddles. RPBE has no dispersion term, so can put a state that dispersion binds, as it does a large adsorbed molecule, far too high.", "search": "Paths were searched with the potential PET-MAD (PET-MAD-S 1.6, learned from r²SCAN without spin), with D3(BJ) added. It relaxed 32 chains of images to 2 given ends, and found 32 paths, repeats included. 4 of the lowest paths were then tried in DFT. The record gives one that runs downhill from the gas if there is one, and otherwise the lowest, preferring those without side reactions. Each saddle has a negative curvature in DFT, and was followed down on both sides. A lower path, or another reaction altogether, may exist.", "zero_point_terms": "They are harmonic, from the vibrations of 8 atoms at and around the reacting bonds, with all the others held. Each is for r²SCAN+rVV10's own states, and needn't suit a method whose value is between others.", "warnings": "The optimiser's points go through the program's interface for dynamics, which can warn of a trajectory's energy whenever the search jumps to an unrelated structure. A real change of electronic state at a given structure shows against its single point, and is then listed as a doubt."}, "known_errors": ["This sort of step hasn't been checked against measurements. Where 17 of our saddles' energies from the gas were set against experiments, mostly for small molecules on silicon and metals, r²SCAN+rVV10 was off by 0.38 eV on average (70% of their mean size), and too low in 16. On the same structures the error was 0.30 eV (55%) in rev-vdW-DF2, 0.28 eV (51%) in RPBE.", "In 94 random steps of this kind, a second search with two to four times the tries found a path more than 0.1 eV lower, or one with no barrier, in 6, where barriers averaged 1.0 eV. Six slower ones hadn't ended, and neither search can find a mechanism that wasn't among its routes.", "On our structures, mostly of non-metals, VASP's single points repeated 133 of r²SCAN+rVV10's barriers to 0.008 eV on average (1% of their mean size), and 159 reaction energies to 0.012 eV (1%). A finer k-mesh moved such values by under 0.01 eV on average (under 1%), and by 0.17 eV at most.", "Energies are electronic ones, extrapolated to no smearing, with no zero-point, thermal or entropy terms and no spin–orbit coupling. They hold for this slab and coverage, and the slab's size wasn't varied for this case."], "reacting_bonds": {"site_and_mechanism": "the two bonded atoms swap places directly, with no adatom or vacancy to help"}, "outcome": "4 saddles were found on the path.", "values": [{"quantity": "barrier", "definition": "The energy of saddle 2 less that of the surface before the step. It's the path's largest rise from a minimum to a later saddle. In RPBE, another of the path's saddles or minima gives a larger value, which is the one given.", "eV": {"r²SCAN+rVV10": 2.8, "HSE06-D3(BJ)": 3.1, "rev-vdW-DF2": 2.41, "RPBE": 2.4}, "agreement": "The slab's 3 methods with dispersion span 0.69 eV, or 25% of r²SCAN+rVV10's value.", "zero_point_term_to_add_eV": {"r²SCAN+rVV10": -0.07}}, {"quantity": "reverse barrier", "definition": "The energy of saddle 2 less that of the path's end. It's the largest such rise on the way back from the path's end. In RPBE, another of the path's saddles or minima gives a larger value, which is the one given.", "eV": {"r²SCAN+rVV10": 2.85, "HSE06-D3(BJ)": 3.12, "rev-vdW-DF2": 2.47, "RPBE": 2.51}, "agreement": "The slab's 3 methods with dispersion span 0.65 eV, or 23% of r²SCAN+rVV10's value.", "zero_point_term_to_add_eV": {"r²SCAN+rVV10": -0.06}}, {"quantity": "reaction energy", "definition": "The energy of the path's end less that of the surface before the step. It's negative where the step releases energy. The product is the minimum in which this path ends, and may not be the lowest.", "eV": {"r²SCAN+rVV10": -0.05, "HSE06-D3(BJ)": -0.02, "rev-vdW-DF2": -0.06, "RPBE": -0.12}, "agreement": "The slab's 3 methods with dispersion agree on the sign, and span 0.04 eV. RPBE, without dispersion, has the same sign as r²SCAN+rVV10.", "zero_point_term_to_add_eV": {"r²SCAN+rVV10": -0.01}}], "rate_constants": {"about": "log₁₀ of rates in s⁻¹ over one saddle at one site, by harmonic transition-state theory. Each takes its method's energies, and r²SCAN+rVV10's quantum vibrations of the atoms that the zero-point terms cover, with those under 50 cm⁻¹ raised to that. The spread is that of the methods with dispersion. It isn't the whole error, since tunnelling, other paths, anharmonic motion and the other atoms' entropy are left out. None is given where a barrier is too low for the theory, or from a molecule that the method binds by under 3kT. They haven't been checked against measurements, and aren't rates of growth or etching.", "tables": [{"of": "From the surface before the step over saddle 2. In RPBE another saddle or minimum gives a larger rise, so there the step is probably slower.", "rates": [{"celsius": 400, "log10_per_second": {"r²SCAN+rVV10": -6.5, "HSE06-D3(BJ)": -8.7, "rev-vdW-DF2": -3.6, "RPBE": -2.9}, "spread_in_decades": 5.1}, {"celsius": 600, "log10_per_second": {"r²SCAN+rVV10": -1.7, "HSE06-D3(BJ)": -3.4, "rev-vdW-DF2": 0.5, "RPBE": 1.1}, "spread_in_decades": 3.9}, {"celsius": 800, "log10_per_second": {"r²SCAN+rVV10": 1.3, "HSE06-D3(BJ)": -0.1, "rev-vdW-DF2": 3.1, "RPBE": 3.6}, "spread_in_decades": 3.2}, {"celsius": 1000, "log10_per_second": {"r²SCAN+rVV10": 3.3, "HSE06-D3(BJ)": 2.2, "rev-vdW-DF2": 4.9, "RPBE": 5.3}, "spread_in_decades": 2.7}]}, {"of": "Backwards from the path's end over saddle 2. In RPBE another saddle or minimum gives a larger rise, so there the step is probably slower.", "rates": [{"celsius": 400, "log10_per_second": {"r²SCAN+rVV10": -7.2, "HSE06-D3(BJ)": -9.1, "rev-vdW-DF2": -4.3, "RPBE": -4.0}, "spread_in_decades": 4.8}, {"celsius": 600, "log10_per_second": {"r²SCAN+rVV10": -2.3, "HSE06-D3(BJ)": -3.8, "rev-vdW-DF2": -0.1, "RPBE": 0.2}, "spread_in_decades": 3.7}, {"celsius": 800, "log10_per_second": {"r²SCAN+rVV10": 0.8, "HSE06-D3(BJ)": -0.5, "rev-vdW-DF2": 2.6, "RPBE": 2.8}, "spread_in_decades": 3.1}, {"celsius": 1000, "log10_per_second": {"r²SCAN+rVV10": 2.9, "HSE06-D3(BJ)": 1.8, "rev-vdW-DF2": 4.4, "RPBE": 4.6}, "spread_in_decades": 2.6}]}]}, "notes": ["Where two minima follow each other on the path, the saddle between them wasn't located. They can differ in conformation or in bonding.", "HSE06-D3(BJ)'s values are less sure, since the program warned of saddle 1, saddle 2 and saddle 3 (dispersion reference change)."], "states": {"about": "All of these are r²SCAN+rVV10's, unless a key names another method. An atom's number is its place in the cell, and a bonded neighbour is any atom within about 1.3 times the sum of the covalent radii, which at a saddle can be a mere contact. Energies count from the surface before the step, with any arriving gas far away. An imaginary wavenumber is from DFT's curvature along a direction that the optimiser's model gave, so its size is a lower limit. Bader's charges are left out where their basins were doubtful, and on a slab with covalent bonds between like atoms, where their signs can mislead. Löwdin's are on another scale, and are too positive by the electrons that their orbitals miss, as their mean shows. Atoms' moments are Hirshfeld's. A slab's gap and edges are those of the whole thin slab at its k-points, surface states and underside included, so they aren't the material's own. Those points omit Γ, so they can overstate even the slab's gap, and serve only to compare states. The dipole is the whole cell's, and is positive where its positive end is on top.", "in_order": [{"state": "the surface before the step", "is": "a minimum", "energy_eV": 0.0, "bonded_neighbours_Å": {"Si11": "Cl159 2.06, Si27 2.33, Si12 2.40, Sn23 2.53", "Sn23": "Si38 2.53, Si11 2.53, Si7 2.53, Si39 2.57"}, "loewdin_charges_e": {"Si11": 0.34, "Sn23": 0.13, "mean of all atoms": 0.04}, "gap_eV": {"r²SCAN+rVV10": 1.66, "HSE06-D3(BJ)": 2.13}, "band_edges_from_the_vacuum_eV": {"r²SCAN+rVV10": {"highest_filled": -6.17, "lowest_empty": -4.51}, "HSE06-D3(BJ)": {"highest_filled": -6.52, "lowest_empty": -4.38}}, "dipole_e_Å": -1.11}, {"state": "the path's start", "is": "a minimum", "energy_eV": 0.0}, {"state": "saddle 1", "is": "a saddle", "energy_eV": 2.36, "imaginary_wavenumber_per_cm": 129, "bonded_neighbours_Å": {"Si11": "Si27 2.28, Si12 2.36, Sn23 2.46", "Sn23": "Si11 2.46, Si7 2.53, Si38 2.53, Si39 2.81, Cl159 2.58"}, "loewdin_charges_e": {"Si11": 0.22, "Sn23": 0.37, "mean of all atoms": 0.04}, "gap_eV": {"r²SCAN+rVV10": 0.75, "HSE06-D3(BJ)": 1.16}, "dipole_e_Å": -1.16, "other_bonds_since_the_reactants": "Sn23–Cl159 formed, and Si11–Cl159 parted"}, {"state": "intermediate 1", "is": "a minimum", "energy_eV": 1.78, "other_bonds_since_the_reactants": "Si11–Si39 and Sn23–Cl159 formed, and Si11–Cl159 and Sn23–Si39 parted"}, {"state": "saddle 2", "is": "a saddle", "energy_eV": 2.8, "imaginary_wavenumber_per_cm": 122, "bonded_neighbours_Å": {"Si11": "Si27 2.39, Si39 2.42, Si12 2.60, Si38 2.83, Sn23 2.64", "Sn23": "Cl159 2.36, Si11 2.64, Si7 2.65"}, "loewdin_charges_e": {"Si11": -0.06, "Sn23": 0.48, "mean of all atoms": 0.04}, "moments_muB": {"cell": 0.0, "Sn23": -0.34, "Si38": 0.23, "Si12": 0.11}, "gap_eV": {"r²SCAN+rVV10": 0.46, "HSE06-D3(BJ)": 0.75}, "dipole_e_Å": -1.23, "other_bonds_since_the_reactants": "Si11–Si38, Si11–Si39 and Sn23–Cl159 formed, and Si11–Cl159, Sn23–Si38 and Sn23–Si39 parted"}, {"state": "intermediate 2", "is": "a minimum", "energy_eV": 2.6, "other_bonds_since_the_reactants": "Si11–Si38, Si11–Si39 and Sn23–Cl159 formed, and Si11–Si12, Si11–Cl159, Sn23–Si38 and Sn23–Si39 parted"}, {"state": "intermediate 3", "is": "a minimum", "energy_eV": 1.18, "other_bonds_since_the_reactants": "Si11–Si38, Si11–Si39, Si12–Cl159 and Sn23–Cl159 formed, and Si11–Si12, Si11–Cl159, Sn23–Si38 and Sn23–Si39 parted"}, {"state": "saddle 3", "is": "a saddle", "energy_eV": 2.32, "imaginary_wavenumber_per_cm": 208, "bonded_neighbours_Å": {"Si11": "Si38 2.36, Si39 2.39, Si7 2.82, Sn23 2.58", "Sn23": "Si11 2.58, Si7 3.10, Cl159 2.82"}, "loewdin_charges_e": {"Si11": -0.01, "Sn23": 0.57, "mean of all atoms": 0.04}, "gap_eV": {"r²SCAN+rVV10": 0.77, "HSE06-D3(BJ)": 1.12}, "dipole_e_Å": -0.8, "other_bonds_since_the_reactants": "Si7–Si11, Si11–Si38, Si11–Si39, Si12–Cl159 and Sn23–Cl159 formed, and Si7–Sn23, Si11–Si12, Si11–Si27, Si11–Cl159, Sn23–Si38 and Sn23–Si39 parted"}, {"state": "intermediate 4", "is": "a minimum", "energy_eV": 0.23, "other_bonds_since_the_reactants": "Si7–Si11, Si11–Si38, Si11–Si39, Si12–Cl159, Sn23–Si27 and Sn23–Cl159 formed, and Si7–Sn23, Si11–Si12, Si11–Si27, Si11–Cl159, Sn23–Si38 and Sn23–Si39 parted"}, {"state": "saddle 4", "is": "a saddle", "energy_eV": 1.53, "imaginary_wavenumber_per_cm": 103, "bonded_neighbours_Å": {"Si11": "Si7 2.32, Si39 2.32, Si38 2.35, Sn23 2.61", "Sn23": "Cl159 2.43, Si11 2.61, Si27 2.61"}, "loewdin_charges_e": {"Si11": -0.06, "Sn23": 0.39, "mean of all atoms": 0.04}, "moments_muB": {"cell": 0.0, "Si12": 0.27, "Sn23": -0.26}, "gap_eV": {"r²SCAN+rVV10": 0.79, "HSE06-D3(BJ)": 1.08}, "dipole_e_Å": -1.14, "other_bonds_since_the_reactants": "Si7–Si11, Si11–Si38, Si11–Si39, Sn23–Si27 and Sn23–Cl159 formed, and Si7–Sn23, Si11–Si12, Si11–Si27, Si11–Cl159, Sn23–Si38 and Sn23–Si39 parted"}, {"state": "the path's end", "is": "a minimum", "energy_eV": -0.05, "bonded_neighbours_Å": {"Si11": "Si7 2.32, Si38 2.34, Si39 2.35, Sn23 2.56", "Sn23": "Cl159 2.34, Si11 2.56, Si27 2.56, Si12 2.62"}, "loewdin_charges_e": {"Si11": -0.06, "Sn23": 0.51, "mean of all atoms": 0.04}, "gap_eV": {"r²SCAN+rVV10": 1.67, "HSE06-D3(BJ)": 2.14}, "dipole_e_Å": -1.21, "other_bonds_since_the_reactants": "Si7–Si11, Si11–Si38, Si11–Si39, Si12–Sn23, Sn23–Si27 and Sn23–Cl159 formed, and Si7–Sn23, Si11–Si12, Si11–Si27, Si11–Cl159, Sn23–Si38 and Sn23–Si39 parted"}]}, "structures": {"about": "Positions in Å of the reacting groups and the atoms that hold them, with the vacuum along +z. The slab is periodic in its plane, so two bonded atoms may be printed a cell apart. The minima and saddles are r²SCAN+rVV10's.", "the path's start": "Si7 8.35 3.62 15.28; Si11 8.34 7.74 15.28; Si12 10.73 7.60 15.12; Sn23 7.55 5.68 14.04; Si27 7.67 9.50 13.89; Si38 5.54 5.68 12.50; Si39 9.49 5.68 12.37; Cl159 7.75 7.82 17.24", "saddle 1": "Si7 8.40 3.51 15.33; Si11 8.47 7.65 14.82; Si12 10.82 7.60 15.09; Sn23 7.32 5.55 14.28; Si27 7.67 9.51 13.78; Si38 5.49 5.67 12.53; Si39 9.42 5.72 12.43; Cl159 6.09 6.49 16.34", "saddle 2": "Si7 8.39 3.39 15.61; Si11 8.01 6.88 14.04; Si12 10.39 7.41 14.94; Sn23 6.90 5.55 16.02; Si27 7.63 9.21 13.63; Si38 5.82 5.80 12.60; Si39 9.44 5.79 12.41; Cl159 7.64 6.32 18.12", "saddle 3": "Si7 8.26 3.75 15.16; Si11 7.53 6.18 13.94; Si12 11.23 7.56 15.12; Sn23 7.11 6.31 16.48; Si27 7.64 9.11 13.79; Si38 5.71 5.70 12.52; Si39 9.39 5.77 12.49; Cl159 9.61 7.59 16.55", "saddle 4": "Si7 8.26 3.75 15.09; Si11 7.66 5.61 13.85; Si12 10.89 7.57 15.06; Sn23 7.29 7.57 15.53; Si27 7.66 9.53 13.85; Si38 5.69 5.65 12.56; Si39 9.45 5.69 12.36; Cl159 8.91 7.57 17.34", "the path's end": "Si7 8.26 3.73 15.08; Si11 7.62 5.58 13.85; Si12 10.87 7.57 15.16; Sn23 8.26 7.57 15.32; Si27 7.62 9.56 13.85; Si38 5.67 5.66 12.56; Si39 9.46 5.69 12.40; Cl159 7.54 7.57 17.54"}, "run_times": ["r²SCAN+rVV10 relaxation in our DFT code, with the learned potential PET-MAD choosing the steps, 4 runs (160 atoms): 67 to 291 s each on 16 vCPUs (AMD EPYC, Intel Xeon).", "r²SCAN+rVV10 single point in our DFT code, with a search for lower electronic states, 27 runs (160 atoms): 98 to 640 s each on 16 vCPUs (AMD EPYC, Intel Xeon, Intel Xeon 6975P-C).", "search for the step's paths with the learned potential PET-MAD and D3(BJ) (160 atoms): 4,918 s on 16 vCPUs (AMD EPYC).", "r²SCAN+rVV10 search for saddles and their ends in our DFT code, with the learned potential PET-MAD choosing the steps, 2 runs (160 atoms): 8,877 to 9,173 s each on 16 vCPUs (AMD EPYC, Intel Xeon).", "rev-vdW-DF2 single point in our DFT code, with a search for lower electronic states (160 atoms): 148 s on 16 vCPUs (Intel Xeon).", "RPBE single point in our DFT code, with a search for lower electronic states (160 atoms): 55 s on 16 vCPUs (AMD EPYC).", "HSE06-D3(BJ) single point in our DFT code, with a search for lower electronic states (160 atoms): 22 s on one H100.", "rev-vdW-DF2 single points on 5 structures in our DFT code, with a search for lower electronic states (160 atoms): 659 s on 16 vCPUs (AMD EPYC).", "RPBE single points on 5 structures in our DFT code, with a search for lower electronic states (160 atoms): 1,819 s on 16 vCPUs (Intel Xeon).", "HSE06-D3(BJ) single points on 5 structures in our DFT code, with a search for lower electronic states (160 atoms): 158 s on one H100.", "r²SCAN+rVV10 force constants by finite differences in our DFT code, 6 runs (160 atoms): 789 to 2,597 s each on 16 vCPUs (AMD EPYC, Intel Xeon)."]}